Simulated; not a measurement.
{"formula": "LaMo6Se8", "space_group": "R-3", "property": "pair of antisites", "of": {"defect": "La and Mo on each other's sites", "ends_as": "another defect, in which an exchanged atom lies far from the site that it was given", "charge": 0}, "method": {"name": "r²SCAN supercell, relaxed in a fixed cell", "program": "dft", "known_error": "It wasn't checked against measurement; in our tests larger cells changed it by up to 0.52 eV, and may change it by more where the two atoms aren't neighbours or leave their sites."}, "notes": ["Two nearby atoms of unlike elements, from among La and Mo, were exchanged in a ferromagnetic supercell of 60 atoms that repeats every 11.8 Å, and all atoms were relaxed in the fixed cell."], "caution": "Some of these results are doubtful; see the notes after them.", "values": {"energy_to_exchange_two_nearby_atoms_eV": 4.71}, "structure": {"cell": {"a": 9.575, "c": 12.071}, "sites": [["La", "3a", 0, 0, 0], ["Mo", "18f", 0.0149, 0.1671, 0.4086], ["Se", "6c", 0, 0, 0.2431], ["Se", "18f", 0.0001, 0.6285, 0.7491]], "relaxed_in": "r²SCAN", "starting_structure": "a calculated one from the Materials Project"}, "ground_state": {"method": "r²SCAN", "program": "dft", "energy_above_hull_meV_per_atom": 0, "magnetic_order": "ferromagnetic", "kind_of_order_is_decided_in_this_method": false}, "notes_on_the_results": {"notes": ["The pair is La–Mo (4.45 Å), whose exchange takes 4.71 eV.", "The exchanged Mo ends 2.2 Å and the exchanged La ends 2.5 Å from the site that it was given, so the energy is that of what the swap turns into, and not of a plain pair of antisites. The distances that shorten by 0.4 Å or more, to under 3.6 Å, are 1 La–Se from 5.06 to 2.84 Å, 1 La–Se from 4.80 to 2.92 Å, 1 Mo–Se from 2.93 to 2.50 Å, 1 Mo–Mo from 4.45 to 2.81 Å, 1 Mo–Se from 4.67 to 2.53 Å, 3 Mo–Se from 3.18 to 2.63 Å and 3 more, which may include new bonds. In all, 1 Mo and 1 La move by 2.2 to 2.5 Å.", "The exchanged atoms' moments: Mo +1.7 μB, against +0.0 on its own site. Each is counted in a sphere whose size follows the atom's shortest bond, so part of a change can come from that. It has a net moment of 2.70 μB.", "A learned potential (PET-OMat) gave DFT its first guess. It also pushed the atoms around this pair to look for other minima, and the lowest that it reached in that way led DFT to a higher form. Also relaxed: the same pair from a pushed guess, 0.29 eV higher. That comparison is only on the relaxation's coarser k-points.", "The remaining notes are on the crystal's structure and ground state.", "The magnetic order is undecided, since no order with opposed spins was tried. DFT often gives a metal weak moments that the real one lacks, so this one's may not be real.", "The ground state's Fermi level lies about 0.2 eV below a gap of about 0.9 eV, with 1 hole between them for every 15 atoms."]}, "run_times": {"this_property": ["The learned potential PET-OMat, relaxations of a supercell with an antisite pair (60 atoms, 1 defect position): 39 s on 16 vCPUs (AMD EPYC).", "r²SCAN relaxation in a fixed cell, 4 runs (60 atoms, 3×3×3 k-mesh, spin-polarised): from 4.2 min (5 steps) to 16 min (16 steps) on 16 vCPUs, summing to 41 min.", "r²SCAN single point, 7 runs (spin-polarised): from 14 s (15 atoms, 108 k-points) to 14 min (60 atoms, 5×5×5 k-mesh) on 16 vCPUs, summing to 23 min.", "Together these used 17 vCPU-hours.", "Its runs, timed or not, include those on the perfect crystal."]}}